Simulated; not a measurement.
{"material": "amorphous SiO₂/largely crystalline HfO₂ with an oxide layer of 50% Ga and 50% Sr", "family": "dipole layers between amorphous silica and largely crystalline hafnia", "design": {"dopant": "Sr", "codopant": "Ga", "share": 50}, "added_cations_1e14_per_cm2": {"Ga": 3.63, "Sr": 3.63}, "method": "Learned potentials made this structure. NEP89 quenched the two films, and PET-MAD relaxed them, and then, with every mass set to 25 u, melted the middle of the stack at 5000 K, held it at 3200 K for 4.5 ps, cooled it to 1400 K in 9 ps and then to 100 K, and relaxed it. r²SCAN at 500 eV (PAW, Γ point, dipole correction) then relaxed it for up to 12 steps, towards 0.12 eV/Å. Atoms tagged 0 stayed where the potentials put them, and those tagged 2 moved as one body. The undoped stacks' and crystalline oxides' values were calculated beforehand in the DFT code, with the same PAW files. A threshold shift is the vacuum step of a blank, which is the same stack with a layer of HfO₂, less this stack's.", "check_against_measurements": "This method missed its check: for six elements, differences between mean shifts were 0.32 V off, where 0.25 was allowed and predicting no change gives 0.44. That supports a large change's direction, and not its size. The other quantities are unchecked. No measured shift was compared for Ga. Measured with Sr alone, in other stacks: the most negative of five caps of unknown dose (Kirsch et al., Applied Physics Letters, 2008), whose shifts were 0.25 to 0.6 V in size (Sivasubramani et al., VLSI Symposium 2007).", "limits": "There is no silicon channel, gate metal or fixed charge, and the layer was put at the interface by hand. The potentials have no explicit long-range electrostatics. PET-MAD's energies favour large dipoles more than r²SCAN's do, so it probably exaggerates differences between layers. The slab's free faces can set its gap. The melt's height is fixed by an assumed volume for each oxide, which the added thickness mostly repeats.", "note": "This is one small glass. Its step scatters from glass to glass by 0.6 to 1.2 V, depending on the layer, so only the mean of many is a prediction. A state's shares are as the DFT code divides it among the atoms, and another division would give other shares.", "zero_of_the_shifts": "The blank only adds HfO₂ to HfO₂, which should shift nothing, yet its vacuum step lies 0.26 ± 0.05 V from that of the stack with no layer, for an unknown cause. So the zero of these shifts is unsure by about that much, and those from the blank were mostly more negative than the measured ones.", "threshold_shift_of_all_cells_V": {"mean": -0.615, "standard_error": 0.08, "cells": 128, "mean_from_the_stack_with_no_layer": -0.35}, "r2SCAN": {"vacuum_step_hafnia_less_silica_eV": -1.93, "slab_gap_eV": 3.519, "highest_filled_state_shares": {"O": 0.94, "Si": 0.05, "Hf": 0.0, "Ga": 0.0, "Sr": 0.01}, "lowest_empty_state_shares": {"O": 0.4, "Si": 0.0, "Hf": 0.6, "Ga": 0.0, "Sr": 0.0}, "threshold_shift_V": 0.512, "largest_force_left_eV_per_angstrom": 0.074, "dopants": {"Ga": {"effective_coordination_number": 3.95, "oxygen_bond_angstrom": 1.852, "share_of_its_oxygens_on_Si": 0.54, "share_of_its_oxygens_on_Hf": 0.23}, "Sr": {"effective_coordination_number": 4.5, "oxygen_bond_angstrom": 2.493, "share_of_its_oxygens_on_Si": 0.69, "share_of_its_oxygens_on_Hf": 0.38}}, "Si_O_Si_bridges": 38, "oxygens_on_one_Si": 20, "O_O_bonds": 0}, "structure_from_the_learned_potentials": {"cell_angstrom": [10.5, 10.5, 29.0], "elements": "O O O O O O Si O O O O O Si Si O O Si O O Si O O Si Si O O O Si O Si Si O O O O O Si O O O Si O O Si Si Si O Si Si Si Si Si O O Si Si O O O O O Si O O Si O O O O O O O Hf O Hf Hf O Hf Hf Hf O Hf O O O O O O O Hf Hf O Hf Hf O O O O Hf O O O Hf O O O O Hf O O O O O Hf O O O Hf Hf Hf O Hf O O O Hf Hf O O O O O O O O O O Hf Hf O O O Hf O O Ga O Sr O Ga O O O O Sr Sr Sr O O Ga Ga O", "tags": "110111010000111101000011111101010110011010100010111110011111100110000001211121212222122121212111212211212112111221112111122221221122122221211122111111111111111111", "positions_angstrom": [[7.32, 2.41, 13.866], [8.502, 4.791, 13.322], [5.738, 10.232, 6.353], [1.977, 7.272, 11.85], [4.929, 6.37, 11.421], [5.118, 2.974, 9.83], [6.43, 6.566, 7.581], [1.697, 4.578, 12.376], [1.25, 0.537, 7.466], [0.655, 1.933, 5.345], [3.642, 8.702, 6.791], [6.142, 5.999, 9.103], [7.292, 3.796, 12.913], [5.267, 7.087, 10.046], [10.041, 1.323, 9.168], [4.887, 8.413, 15.598], [0.728, 7.141, 7.982], [2.173, 1.646, 9.594], [9.621, 7.134, 5.435], [8.644, 1.46, 8.32], [10.139, 5.967, 7.739], [3.02, 0.403, 5.673], [2.924, 5.424, 15.496], [4.416, 0.362, 12.618], [0.132, 6.31, 13.69], [5.784, 9.933, 12.536], [1.758, 8.58, 15.878], [0.406, 8.477, 16.695], [0.461, 9.756, 5.24], [5.992, 9.397, 16.203], [0.999, 1.764, 8.502], [5.876, 8.599, 10.292], [2.16, 6.698, 7.33], [0.852, 7.378, 9.568], [3.876, 0.53, 11.1], [4.944, 6.432, 6.866], [1.363, 0.512, 5.849], [7.7, 2.544, 9.03], [6.831, 1.541, 18.216], [7.773, 0.113, 8.094], [3.188, 0.322, 9.645], [8.379, 9.39, 5.923], [8.979, 5.706, 15.834], [7.14, 9.61, 6.98], [4.124, 10.233, 6.73], [3.674, 7.267, 7.502], [3.402, 10.135, 13.664], [10.28, 2.947, 6.33], [1.589, 6.076, 12.911], [8.56, 8.792, 14.559], [1.474, 8.353, 10.699], [6.551, 2.445, 10.161], [2.746, 3.818, 15.146], [0.056, 8.493, 7.386], [9.87, 8.713, 5.934], [6.61, 9.827, 11.065], [0.52, 9.329, 11.505], [2.812, 6.243, 14.055], [5.851, 4.372, 13.463], [8.175, 7.334, 13.944], [7.227, 3.353, 11.395], [9.252, 5.818, 6.383], [8.962, 2.128, 6.868], [6.51, 0.85, 10.552], [9.142, 5.979, 14.247], [9.746, 4.379, 5.739], [3.961, 7.389, 9.097], [6.796, 8.162, 7.644], [7.65, 5.815, 6.788], [4.055, 0.388, 8.224], [0.745, 3.134, 7.646], [2.455, 9.383, 9.851], [5.227, 6.75, 22.23], [3.258, 4.314, 17.912], [3.276, 9.844, 15.639], [8.716, 5.817, 17.837], [5.226, 2.866, 23.703], [6.955, 8.232, 19.536], [3.476, 4.162, 23.333], [1.801, 0.576, 18.4], [1.727, 2.866, 23.705], [6.978, 9.413, 23.331], [10.477, 0.383, 21.945], [6.976, 2.912, 21.749], [9.615, 8.535, 15.747], [5.229, 8.118, 23.701], [5.226, 0.058, 23.755], [1.838, 4.302, 19.974], [3.474, 2.911, 21.748], [1.687, 5.707, 18.44], [3.476, 9.412, 23.331], [7.724, 4.234, 18.289], [6.974, 4.162, 23.333], [0.13, 3.087, 19.658], [3.554, 1.796, 18.241], [1.661, 9.583, 19.84], [3.476, 0.384, 21.941], [4.531, 1.906, 13.166], [8.724, 6.748, 22.231], [10.48, 8.162, 21.744], [5.232, 6.992, 20.021], [8.641, 9.465, 19.508], [10.477, 9.41, 23.332], [1.635, 7.045, 20.067], [3.478, 5.634, 21.944], [8.74, 6.934, 19.902], [2.415, 1.108, 16.128], [1.726, 6.748, 22.229], [0.368, 1.952, 18.07], [8.805, 2.187, 20.071], [6.854, 6.781, 17.945], [8.727, 8.117, 23.702], [8.726, 0.059, 23.76], [6.956, 2.948, 19.578], [4.446, 5.738, 16.036], [6.486, 9.329, 17.746], [10.477, 2.91, 21.751], [5.192, 0.46, 18.473], [10.357, 8.498, 19.666], [3.546, 3.223, 19.706], [5.137, 0.284, 16.247], [5.228, 1.499, 22.23], [3.478, 8.161, 21.746], [1.726, 5.308, 23.756], [5.226, 5.308, 23.758], [5.029, 5.77, 18.051], [1.726, 1.498, 22.232], [8.728, 2.867, 23.706], [1.681, 5.825, 16.426], [5.285, 4.294, 19.464], [8.723, 5.308, 23.759], [6.975, 5.634, 21.943], [5.182, 2.936, 16.189], [6.98, 8.163, 21.745], [1.726, 8.116, 23.7], [6.979, 0.386, 21.943], [1.727, 0.057, 23.758], [3.442, 8.398, 19.654], [10.475, 4.162, 23.335], [0.073, 7.32, 17.853], [5.221, 9.53, 19.897], [3.426, 6.945, 18.257], [8.728, 1.499, 22.234], [10.474, 5.634, 21.945], [7.305, 9.5, 15.293], [8.888, 1.361, 13.878], [9.03, 9.947, 13.572], [3.969, 4.106, 11.424], [9.804, 1.535, 12.294], [9.589, 10.326, 11.693], [10.32, 4.787, 18.573], [3.419, 9.72, 17.964], [5.182, 1.788, 20.148], [9.857, 1.735, 15.29], [8.895, 0.804, 17.296], [1.229, 2.441, 13.803], [5.309, 6.874, 13.729], [0.292, 9.751, 17.722], [1.798, 1.757, 20.127], [5.492, 2.77, 14.475], [3.402, 2.756, 16.539], [8.151, 9.437, 11.102]]}, "structure_after_r2SCAN": {"cell_angstrom": [10.5, 10.5, 29.0], "elements": "O O O O O O Si O O O O O Si Si O O Si O O Si O O Si Si O O O Si O Si Si O O O O O Si O O O Si O O Si Si Si O Si Si Si Si Si O O Si Si O O O O O Si O O Si O O O O O O O Hf O Hf Hf O Hf Hf Hf O Hf O O O O O O O Hf Hf O Hf Hf O O O O Hf O O O Hf O O O O Hf O O O O O Hf O O O Hf Hf Hf O Hf O O O Hf Hf O O O O O O O O O O Hf Hf O O O Hf O O Ga O Sr O Ga O O O O Sr Sr Sr O O Ga Ga O", "tags": "110111010000111101000011111101010110011010100010111110011111100110000001211121212222122121212111212211212112111221112111122221221122122221211122111111111111111111", "positions_angstrom": [[7.465, 2.51, 13.792], [8.63, 4.896, 13.235], [5.738, 10.232, 6.353], [2.083, 7.339, 11.792], [5.018, 6.48, 11.429], [5.155, 3.011, 9.798], [6.43, 6.566, 7.581], [1.846, 4.642, 12.347], [1.25, 0.537, 7.466], [0.655, 1.933, 5.345], [3.642, 8.702, 6.791], [6.142, 5.999, 9.103], [7.405, 3.904, 12.856], [5.301, 7.15, 10.022], [10.042, 1.294, 9.169], [4.964, 8.551, 15.57], [0.728, 7.141, 7.982], [2.171, 1.659, 9.591], [9.621, 7.134, 5.435], [8.644, 1.46, 8.32], [10.139, 5.967, 7.739], [3.02, 0.403, 5.673], [3.08, 5.554, 15.417], [4.498, 0.444, 12.565], [0.287, 6.385, 13.636], [5.816, 9.949, 12.489], [1.831, 8.746, 15.757], [0.499, 8.665, 16.602], [0.461, 9.756, 5.24], [6.107, 9.544, 16.095], [0.999, 1.764, 8.502], [5.91, 8.673, 10.217], [2.16, 6.698, 7.33], [0.874, 7.385, 9.561], [3.919, 0.597, 11.067], [4.944, 6.432, 6.866], [1.363, 0.512, 5.849], [7.737, 2.575, 9.016], [6.995, 1.728, 18.117], [7.773, 0.113, 8.094], [3.204, 0.354, 9.635], [8.379, 9.39, 5.923], [9.118, 5.83, 15.742], [7.14, 9.61, 6.98], [4.124, 10.233, 6.73], [3.674, 7.267, 7.502], [3.452, 10.276, 13.613], [10.28, 2.947, 6.33], [1.735, 6.151, 12.856], [8.678, 8.918, 14.454], [1.51, 8.387, 10.661], [6.59, 2.508, 10.146], [2.896, 3.95, 15.073], [0.056, 8.493, 7.386], [9.87, 8.713, 5.934], [6.656, 9.876, 11.024], [0.538, 9.343, 11.463], [2.971, 6.354, 13.974], [5.981, 4.478, 13.436], [8.355, 7.447, 13.834], [7.274, 3.465, 11.34], [9.252, 5.818, 6.383], [8.962, 2.128, 6.868], [6.571, 0.929, 10.594], [9.286, 6.082, 14.152], [9.746, 4.379, 5.739], [3.961, 7.389, 9.097], [6.796, 8.162, 7.644], [7.65, 5.815, 6.788], [4.055, 0.388, 8.224], [0.745, 3.134, 7.646], [2.487, 9.415, 9.827], [5.392, 6.988, 22.131], [3.414, 4.489, 17.826], [3.378, 9.972, 15.571], [8.868, 5.999, 17.742], [5.392, 3.104, 23.604], [7.121, 8.432, 19.426], [3.642, 4.4, 23.234], [1.946, 0.775, 18.298], [1.892, 3.104, 23.606], [7.144, 9.651, 23.232], [10.642, 0.621, 21.846], [7.142, 3.15, 21.65], [9.656, 8.712, 15.724], [5.395, 8.356, 23.602], [5.392, 0.296, 23.656], [1.998, 4.51, 19.884], [3.64, 3.149, 21.649], [1.845, 5.898, 18.348], [3.642, 9.65, 23.232], [7.869, 4.418, 18.18], [7.14, 4.4, 23.234], [0.29, 3.291, 19.555], [3.709, 1.971, 18.153], [1.816, 9.797, 19.75], [3.642, 0.622, 21.842], [4.687, 1.982, 13.104], [8.89, 6.986, 22.132], [10.646, 8.401, 21.645], [5.401, 7.202, 19.93], [8.8, 9.66, 19.41], [10.643, 9.648, 23.233], [1.787, 7.262, 19.968], [3.644, 5.873, 21.845], [8.895, 7.135, 19.808], [2.548, 1.254, 16.072], [1.892, 6.986, 22.13], [0.517, 2.155, 17.971], [8.966, 2.398, 19.98], [7.014, 6.967, 17.845], [8.893, 8.355, 23.603], [8.892, 0.297, 23.661], [7.113, 3.136, 19.472], [4.602, 5.881, 15.952], [6.659, 9.521, 17.621], [10.643, 3.148, 21.652], [5.357, 0.656, 18.352], [10.524, 8.704, 19.565], [3.702, 3.415, 19.605], [5.272, 0.443, 16.123], [5.394, 1.737, 22.131], [3.644, 8.399, 21.647], [1.892, 5.546, 23.657], [5.392, 5.546, 23.658], [5.192, 5.95, 17.952], [1.892, 1.736, 22.134], [8.894, 3.105, 23.607], [1.845, 5.981, 16.343], [5.444, 4.486, 19.368], [8.889, 5.546, 23.66], [7.141, 5.872, 21.844], [5.34, 3.078, 16.127], [7.146, 8.401, 21.646], [1.892, 8.354, 23.601], [7.145, 0.624, 21.844], [1.893, 0.296, 23.659], [3.604, 8.597, 19.548], [10.641, 4.4, 23.236], [0.223, 7.502, 17.76], [5.386, 9.734, 19.78], [3.592, 7.123, 18.178], [8.894, 1.738, 22.135], [10.64, 5.872, 21.846], [7.349, 9.571, 15.094], [9.046, 1.482, 13.75], [9.182, 10.074, 13.493], [4.109, 4.229, 11.397], [9.92, 1.637, 12.151], [9.658, 10.423, 11.561], [10.47, 4.983, 18.484], [3.563, 9.895, 17.869], [5.341, 1.984, 20.043], [10.019, 1.898, 15.151], [9.055, 1.028, 17.16], [1.404, 2.525, 13.7], [5.471, 7.003, 13.692], [0.432, 9.944, 17.625], [1.958, 1.968, 20.025], [5.645, 2.848, 14.418], [3.56, 2.9, 16.454], [8.198, 9.492, 11.069]]}, "run_times": ["melt and quench of 2 cells with the learned potential PET-MAD, 64 runs (162 atoms): 2,303 to 5,479 s each on 4 vCPUs (AMD EPYC, Intel Xeon).", "r²SCAN relaxation, 128 runs (162 atoms): 106 to 926 s each on 16 vCPUs (AMD EPYC, Intel Xeon).", "HSE06 single point, 4 runs (162 atoms): 407 to 569 s each on 16 vCPUs (AMD EPYC)."]}